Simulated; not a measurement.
{"formula": "K2ZrF6", "space_group": "Cmcm", "property": "band gap under pressure", "method": {"name": "r²SCAN, from cells of slightly less and more volume with the shape and atoms relaxed, at 0 K", "program": "dft", "known_error": "In our tests of r²SCAN on nine mostly stiff crystals without moments, the gap's dE/d ln V was on average 1.0 eV from the measured one and its dE/dP 7 meV per GPa, though a soft crystal's error per GPa can be many times that."}, "notes": ["The remaining notes are on the crystal's structure and ground state.", "A measured crystal that otherwise matches it is reported with a distortion to a lower symmetry, which the calculated one lacks.", "The gap of a halide in r²SCAN is typically 25 to 35% too narrow, by our tests."], "caution": "Some of these results are doubtful; see the notes after them.", "structure": {"cell": {"a": 6.569, "b": 11.459, "c": 6.872}, "sites": [["K", "8f", 0, 0.1553, -0.0001], ["Zr", "4c", 0, 0.5521, 0.25], ["F", "8f", 0, 0.3996, 0.0476], ["F", "8g", 0.1905, 0.6995, 0.25], ["F", "8g", 0.2071, 0.9917, 0.25]], "relaxed_in": "r²SCAN", "starting_structure": "a calculated one from the Materials Project"}, "values": {"gap_slope_with_pressure_meV_per_GPa": 19.0, "gap_slope_with_log_volume_eV": -0.89, "least_direct_gap_slope_with_log_volume_eV": -0.97, "hydrostatic_bulk_modulus_GPa": 46.7}, "ground_state": {"method": "r²SCAN", "program": "dft", "energy_above_hull_meV_per_atom": 0, "band_gap_eV": 6.65, "magnetic_order": "none"}, "notes_on_the_results": {"notes": ["With 2% less and more volume (steps of 0.02 in ln V), and the shape and atoms relaxed, the pressure changes by +0.99 and −0.88 GPa, which is a bulk modulus of 46.7 GPa. Each 1% of volume changes a by 0.29%, b by 0.48% and c by 0.23%.", "The r²SCAN gap changes by +19 meV when squeezed and by −16 meV when stretched, so dE/d ln V is −0.89 eV and dE/dP is 19.0 meV per GPa.", "The least direct gap changes by +21 meV when squeezed and by −18 meV when stretched, so its dE/d ln V is −0.97 eV and its dE/dP is 20.7 meV per GPa.", "Its elastic constants didn't settle whether the structure is mechanically stable, and these results are for it with its symmetry kept.", "A slope of under 1 eV in the volume is within the method's error, so even its sign is unsure."]}, "run_times": {"this_property": ["r²SCAN relaxation in a fixed cell, 8 runs (18 atoms, 144 k-points): from 10 s (1 step) to 19 s (5 steps) on 16 vCPUs (AMD EPYC), summing to 1.8 min.", "r²SCAN single point with band energies, 2 runs (18 atoms, 36 k-points, bands at 42 k-points): 17 to 18 s each on 4 vCPUs (AMD EPYC).", "r²SCAN single point with band energies (18 atoms, 36 k-points, bands at 42 k-points): 9 s on 16 vCPUs (AMD EPYC).", "Together these used 34 vCPU-minutes."]}}